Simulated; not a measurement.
{"formula": "Hf4VRu5", "space_group": "P4/mmm", "property": "relaxed structure and formation energy", "method": {"name": "r²SCAN", "program": "dft", "known_error": "On magnetic metals in our tests, it missed measured formation enthalpies by 0.08 eV per atom and volumes by 2% on average. Its competing phases and elements may have used any of our builds. Put on one zero, their energies agreed within 0.13 meV per atom in nine of ten, but about one magnetic run in fifty ended in another state."}, "notes": ["A learned potential took the relaxation's first steps, and DFT finished it. No distortion of lower symmetry was looked for, except any that an order of spins or orbitals brings, so the crystal may be unstable against one.", "The values with spin–orbit coupling rest on a further run, with no atom moved and the spins started along c. All the others leave it out.", "The hull is built from a list of measured and predicted phases of these elements, in the same method. Most of those were relaxed by a learned potential and then loosely by DFT, which in a few left the potential's cell as it was.", "In our tests the cohesive energies of 22 transition metals missed by 0.4 eV per atom on average, and a compound carries its elements' errors in proportion.", "The states at the Fermi level are averaged over about 0.1 eV.", "A label such as Hf1 counts that element's sites, in the structure's order.", "The formation energy is relative to hcp Hf, bcc V and hcp Ru.", "Our list of phases has no other structure of this formula, so none was compared.", "r²SCAN can give a metal moments that are too large, or that the real one lacks, and can choose the wrong order."], "structure": {"cell": {"a": 3.198, "c": 15.844}, "sites": [["Hf", "2g", 0, 0, 0.1918], ["Hf", "2g", 0, 0, 0.3972], ["V", "1a", 0, 0, 0], ["Ru", "1d", 0.5, 0.5, 0.5], ["Ru", "2h", 0.5, 0.5, 0.0909], ["Ru", "2h", 0.5, 0.5, 0.2953]], "relaxed_in": "r²SCAN", "before_relaxation": {"source": "a guess, made by putting other elements into a known structure and scaling its cell", "space_group": "P4/mmm", "cell": {"a": 3.198, "c": 15.941}, "sites": [["Hf", "2g", 0, 0, 0.1981], ["Hf", "2g", 0, 0, 0.3992], ["V", "1a", 0, 0, 0], ["Ru", "1d", 0.5, 0.5, 0.5], ["Ru", "2h", 0.5, 0.5, 0.0958], ["Ru", "2h", 0.5, 0.5, 0.2982]]}}, "values": {"formation_energy_eV_per_atom": -0.713, "energy_above_hull_meV_per_atom": 44, "cohesive_energy_eV_per_atom": 6.87, "band_gap_eV": 0.0, "states_at_fermi_level_per_eV_per_atom": 0.28, "unenhanced_sommerfeld_coefficient_mJ_per_K2_per_mol_of_atoms": 0.65, "density_g_per_cm3": 13.02, "volume_Å3_per_atom": 16.2, "magnetic_order": "antiferromagnetic", "kind_of_order_is_decided_in_this_method": true, "net_moment_μB_per_formula_unit": 0.0, "formation_energy_with_spin_orbit_eV_per_atom": -0.721, "band_gap_with_spin_orbit_eV": 0.0, "states_at_fermi_level_with_spin_orbit_per_eV_per_atom": 0.27, "dimensions_of_bonding": 3, "is_polar": false, "nearest_neighbours_Å": {"V–Ru": 2.68, "Hf–Ru": 2.77}, "neighbours": {"Hf1": "8 Ru (4 at 2.77 and 4 at 2.79 Å), 1 V at 3.04 Å and 5 Hf (4 at 3.20 and 1 at 3.25 Å)", "Hf2": "8 Ru (4 at 2.78 and 4 at 2.79 Å) and 6 Hf (4 at 3.20, 1 at 3.25 and 1 at 3.26 Å)", "V": "8 Ru at 2.68 Å, 2 Hf at 3.04 Å and 4 V at 3.20 Å", "Ru1": "8 Hf at 2.79 Å and 6 Ru (4 at 3.20 and 2 at 3.24 Å)", "Ru2": "4 V at 2.68 Å, 4 Hf at 2.77 Å and 6 Ru (1 at 2.88, 4 at 3.20 and 1 at 3.24 Å)", "Ru3": "8 Hf (4 at 2.78 and 4 at 2.79 Å) and 6 Ru (4 at 3.20 and 2 at 3.24 Å)"}, "lowest_mixture_of_other_formulas": [{"formula": "HfRu", "space_group": "Pm-3m", "share_of_atoms": 0.8, "formation_energy_eV_per_atom": -0.864, "structure_is_from": "the Materials Project"}, {"formula": "V5Ru3", "space_group": "Cmmm", "share_of_atoms": 0.1, "formation_energy_eV_per_atom": -0.367, "structure_is_from": "Alexandria"}, {"formula": "V3Ru5", "space_group": "Pbam", "share_of_atoms": 0.1, "formation_energy_eV_per_atom": -0.29, "structure_is_by_analogy": true}], "energy_above_that_mixture_meV_per_atom": 44}, "notes_on_the_results": {"notes": ["Its electrons could fill whole bands, but these overlap the next by at least 0.71 eV."]}, "run_times": {"relaxation_and_ground_state": ["The learned potential PET-OMat, first guess at the structure, which DFT may not use (10 atoms): 12 s on 4 vCPUs (AMD EPYC).", "r²SCAN single point, 5 runs (10 atoms): from 8 s (256 k-points, light settings) to 43 s (512 k-points, spin-polarised) on 4 vCPUs, summing to 1.9 min.", "r²SCAN single point, 10 runs (spin-polarised): from 11 s (20 atoms, 128 k-points, light settings) to 2.6 min (40 atoms, 256 k-points) on 16 vCPUs (AMD EPYC), summing to 7.7 min.", "r²SCAN relaxation, 6 runs (spin-polarised): from 17 s (10 atoms, 256 k-points, 5 steps) to 4.2 min (40 atoms, 256 k-points, 4 steps) on 16 vCPUs (AMD EPYC), summing to 9.6 min.", "r²SCAN single point with band energies, 3 runs (20 atoms, 512 k-points, spin-polarised): from 96 s (bands at 47 k-points) to 2.4 min (bands at 167 k-points) on 16 vCPUs (AMD EPYC), summing to 5.9 min.", "r²SCAN single point with density of states (20 atoms, 70 k-points, 560-point k-mesh for the density of states, spin-polarised): 40 s on 16 vCPUs (AMD EPYC).", "r²SCAN+SOC single point with density of states (20 atoms, 70 k-points, 560-point k-mesh for the density of states): 7.5 min on 16 vCPUs (Intel Xeon).", "Together these used 8.5 vCPU-hours."]}}